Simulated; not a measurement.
{"formula": "LaNiSn", "space_group": "Pnma", "property": "Raman spectrum", "method": {"name": "harmonic modes at Γ, from force constants by perturbation theory in r²SCAN", "program": "The DFT code, with our own scripts for the modes and their symmetries", "known_error": "In our tests on 8 metals, half of 23 measured Raman lines were met within 2.1%, but three were 13 to 15% off."}, "notes": ["The lines' areas aren't calculated.", "The k-points can move a metal's low modes far: in our tests a denser mesh raised one by half in one metal, and made a large imaginary one real in another.", "The values leave out spin–orbit coupling."], "caution": "Some of these results are doubtful; see the notes after them.", "values": {"lines_allowed_by_symmetry": 18, "strongest_line_cm-1": null, "strongest_line_percent_of_area": null, "strongest_line_efficiency_1e-9_per_cm_per_sr": null, "total_efficiency_1e-9_per_cm_per_sr": null, "lines": [{"frequency_cm-1": 65, "symmetry": "B2g", "kinetic_energy_and_motion": "La 57%, Sn 24%, Ni 19%"}, {"frequency_cm-1": 69, "symmetry": "Ag", "kinetic_energy_and_motion": "La 41%, Sn 32%, Ni 27%"}, {"frequency_cm-1": 73, "symmetry": "B1g", "kinetic_energy_and_motion": "Sn 45%, La 41%"}, {"frequency_cm-1": 74, "symmetry": "Ag", "kinetic_energy_and_motion": "La 56%, Sn 39%"}, {"frequency_cm-1": 77, "symmetry": "B3g", "kinetic_energy_and_motion": "Ni 58%, Sn 39%"}, {"frequency_cm-1": 92, "symmetry": "Ag", "kinetic_energy_and_motion": "Ni 75%, Sn 15%"}, {"frequency_cm-1": 104, "symmetry": "B2g", "kinetic_energy_and_motion": "La 39%, Ni 32%, Sn 28%"}, {"frequency_cm-1": 106, "symmetry": "Ag", "kinetic_energy_and_motion": "La 54%, Sn 28%, Ni 19%"}, {"frequency_cm-1": 113, "symmetry": "B1g", "kinetic_energy_and_motion": "Ni 70%, La 30%"}, {"frequency_cm-1": 113, "symmetry": "B2g", "kinetic_energy_and_motion": "La 50%, Ni 37%"}, {"frequency_cm-1": 122, "symmetry": "B3g", "kinetic_energy_and_motion": "La 92%"}, {"frequency_cm-1": 135, "symmetry": "B2g", "kinetic_energy_and_motion": "Sn 71%, La 17%"}, {"frequency_cm-1": 145, "symmetry": "Ag", "kinetic_energy_and_motion": "Sn 42%, La 38%, Ni 20%"}, {"frequency_cm-1": 150, "symmetry": "B2g", "kinetic_energy_and_motion": "Ni 78%, La 17%"}, {"frequency_cm-1": 160, "symmetry": "B3g", "kinetic_energy_and_motion": "Sn 53%, Ni 42%"}, {"frequency_cm-1": 168, "symmetry": "B2g", "kinetic_energy_and_motion": "Sn 59%, Ni 21%, La 20%"}, {"frequency_cm-1": 174, "symmetry": "B1g", "kinetic_energy_and_motion": "Sn 54%, La 30%, Ni 16%"}, {"frequency_cm-1": 185, "symmetry": "Ag", "kinetic_energy_and_motion": "Ni 53%, Sn 45%"}], "optical_modes_by_where_symmetry_allows_them": {"Raman": "6Ag + 3B1g + 6B2g + 3B3g", "infrared": "5B1u + 2B2u + 5B3u", "neither Raman nor infrared": "3Au"}}, "structure": {"cell": {"a": 7.856, "b": 4.747, "c": 7.216}, "sites": [["La", "4c", 0.0355, 0.25, 0.1859], ["Ni", "4c", 0.3293, 0.25, 0.9262], ["Sn", "4c", 0.1782, 0.25, 0.6045]], "relaxed_in": "r²SCAN", "starting_structure": "a calculated one from the Materials Project"}, "ground_state": {"method": "r²SCAN", "program": "dft", "energy_above_hull_meV_per_atom": 3, "magnetic_order": "none"}, "notes_on_the_results": {"notes": ["In r²SCAN the crystal has no gap, so any laser would be in resonance.", "A separate calculation of its harmonic spectrum, by frozen waves, found no imaginary mode at its own wavevectors."]}, "run_times": {"this_property": ["r²SCAN DFPT Γ-point phonons with their ground state (12 atoms, 350 k-points): 33 min on 16 vCPUs (AMD EPYC)."]}}